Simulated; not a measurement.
{"title": "HF splitting its H–F bond, from starts over Ta and NH, on bare cubic TaN(100), distorted (after 1 HF)", "sort": "an anion's further protonation", "process": "chemical etching, by neutral molecules or atoms in a vacuum, with no ions, light or solvent", "equation": "*NH + HF(g) → F (on 1 Ta) + *NH–H", "notation": "A star marks an atom that is bound to the rest of the solid, a dot a dangling bond, and (g) one molecule or atom in the gas. A cation is written with every halogen that touches it, shared ones included, and without its other anions, so that isn't its valence.", "surface": "bare cubic TaN(100), distorted. The surface had already been through *Ta + *N + HF(g) → *Ta–F + *N–H. Each earlier step gave the lowest such product that a search found, whatever its barrier.", "molecules": ["HF, hydrogen fluoride"], "series": [{"series": "A molecule parts over two of the surface's atoms (the etchant: HF; the proton's relay: none; the earlier steps: 1 × HF on one anion; the atoms to which its halves are drawn: a cation and NH)", "what_changes": "the surface and its site", "here": "bare cubic TaN(100), distorted; Ta and NH"}, {"series": "A molecule parts over two of the surface's atoms (the etchant: HX; the proton's relay: none; the surface: bare cubic TaN(100), distorted; the earlier steps: 1 × HX on one N; the atoms to which its halves are drawn: Ta and NH)", "what_changes": "the halogen X", "here": "F"}], "method": {"slab": "The slab was cut from the bulk crystal, with 3 atomic layers. The lowest is held at the bulk's places. The best arrangements from annealing with the learned potential PET-MAD-S were at most 0.01 eV lower in DFT. For this record DFT relaxed all but the 32 held atoms of the slab's 98 (Ta₄₈N₄₈HF), in a periodic cell of 12.41 by 12.41 Å at 90° (1.54 nm²) that is 22.5 Å high.", "dft": "Plane-wave PAW DFT, with a cutoff of 570 eV (around which the plane waves fade out), a 3×3 mesh of k-points centred on Γ, Gaussian smearing of 0.2 eV and a dipole correction. Each gas is one molecule in a box, at the same cutoff. Structures were converged on r²SCAN+rVV10's own forces, to 0.03 eV/Å unless a doubt says otherwise, by our optimiser, in which a learned potential only chooses the next point. Each energy is then a single point with a search for lower electronic states, magnetic ones included. The values in rev-vdW-DF2 and RPBE are such single points on r²SCAN+rVV10's structures, and not those methods' own minima or saddles. RPBE has no dispersion term, so can put a state that dispersion binds, as it does a large adsorbed molecule, far too high.", "search": "Paths were searched with the potential PET-MAD (PET-MAD-S 1.6, learned from r²SCAN without spin), with D3(BJ) added. From 4 choices of reacting atoms it relaxed 99 poses with the bonds half made, tried to climb from 7 of them to saddles, and drove the bonds from 26 other starts, and found 1 path. 3 of the lowest paths were then tried in DFT. The record gives one that runs downhill from the gas if there is one, and otherwise the lowest, preferring those without side reactions. Each saddle has a negative curvature in DFT, and was followed down on both sides. A lower path, or another reaction altogether, may exist. Any barrier between the gas and the path's start wasn't searched for in DFT. Beside those counts, a second search from 25 new starts, with another learned potential, offered DFT two further paths. The path that is given came from it.", "zero_point_terms": "They are harmonic, from the vibrations of 12 atoms at and around the reacting bonds, with all the others held."}, "known_errors": ["This sort of step hasn't been checked against measurements. Where 17 saddles from the same search were set against experiments, mostly for small molecules on silicon and metals, r²SCAN+rVV10's energy from the gas was off by 0.38 eV on average (70% of their mean size), and too low in 16. In a related check of 14 measured bonds of H, O, Cl and I atoms to metals, r²SCAN+rVV10 overbound by a mean 12% (28% in the four with a halogen), where RPBE erred by 5%.", "In a random 44 steps with a whole barrier, a harder search from another seed moved that by a mean 0.04 eV (3%), and lowered no highest saddle by over 0.05 eV, but in two it found only a barrier 0.3 or 0.5 eV (5 or 48%) higher. Of eight with a partial or stray path, it lowered one by 1.05 eV (75% of those barriers' mean). Of 11 with no barrier, it gave a saddle in one. ", "Energies are electronic ones, extrapolated to no smearing, with no zero-point, thermal or entropy terms and no spin–orbit coupling. They hold for this slab and coverage, and the slab's size wasn't varied for this case.", "A surface that earlier steps prepared may not be in its lowest form. "], "doubts": ["Real cubic TaN has vacancies. This perfect, thin slab distorts, which lifts one top N in four and lowers the energy by about 0.17 eV for each top Ta. That pattern is this cell's, not a measured one, and an adsorbate can change it.", "Some of these results are doubtful; see the notes after them."], "reacting_bonds": {"mechanism_searched": "The molecule's F is drawn towards Ta, but may end elsewhere. Its H goes to NH.", "site_and_mechanism": "over two bonded atoms", "bonds_to_form": ["N81–H100"], "bonds_to_break": ["F99–H100"], "pairs_that_the_search_drew_together": ["Ta66–F99"], "bonds_free_to_break_or_stay": ["Ta66–N81"]}, "outcome": "One saddle was found on the path.", "values": [{"quantity": "barrier", "definition": "The energy of the saddle less that of the path's start.", "eV": {"r²SCAN+rVV10": 0.7, "rev-vdW-DF2": 0.69, "RPBE": 0.58}, "agreement": "The slab's 2 methods with dispersion span 0.01 eV, or 1% of r²SCAN+rVV10's value.", "zero_point_term_to_add_eV": {"r²SCAN+rVV10": -0.01}}, {"quantity": "saddle's energy from the gas", "definition": "The energy of the saddle less that of the reactants apart. It's negative where the saddle lies below the gas's level.", "eV": {"r²SCAN+rVV10": -0.39, "rev-vdW-DF2": -0.23, "RPBE": 0.14}, "agreement": "The slab's 2 methods with dispersion agree on the sign, and span 0.16 eV, or 41% of r²SCAN+rVV10's value. RPBE, without dispersion, has the opposite sign to r²SCAN+rVV10.", "zero_point_term_to_add_eV": {"r²SCAN+rVV10": 0.03}}, {"quantity": "reverse barrier", "definition": "The energy of the saddle less that of the path's end.", "eV": {"r²SCAN+rVV10": 2.0, "rev-vdW-DF2": 1.86, "RPBE": 1.94}, "agreement": "The slab's 2 methods with dispersion span 0.14 eV, or 7% of r²SCAN+rVV10's value.", "zero_point_term_to_add_eV": {"r²SCAN+rVV10": -0.12}}, {"quantity": "adsorption energy", "definition": "The energy of the path's start less that of the reactants apart. It's negative where the gas binds, before it reacts. Only places near the reacting sites were searched.", "eV": {"rev-vdW-DF2": -0.93, "RPBE": -0.45}, "zero_point_term_to_add_eV": {"r²SCAN+rVV10": 0.04}}, {"quantity": "reaction energy", "definition": "The energy of the path's end less that of the reactants apart. It's negative where the step releases energy. The product is the minimum in which this path ends, and may not be the lowest.", "eV": {"r²SCAN+rVV10": -2.38, "rev-vdW-DF2": -2.1, "RPBE": -1.81}, "agreement": "The slab's 2 methods with dispersion agree on the sign, and span 0.28 eV, or 12% of r²SCAN+rVV10's value. RPBE, without dispersion, has the same sign as r²SCAN+rVV10.", "zero_point_term_to_add_eV": {"r²SCAN+rVV10": 0.15}}], "rate_constants": {"about": "log₁₀ of rates in s⁻¹ over one saddle at one site, by harmonic transition-state theory. Each takes its method's energies, and r²SCAN+rVV10's quantum vibrations of the atoms that the zero-point terms cover, with those under 50 cm⁻¹ raised to that. The spread is that of the methods with dispersion. It isn't the whole error, since tunnelling, other paths, anharmonic motion and the other atoms' entropy are left out. None is given where a barrier is too low for the theory, or from a molecule that the method binds by under 3kT. They haven't been checked against measurements, and aren't rates of growth or etching.", "tables": [{"of": "From the gas over the saddle. It's for a free site and an ideal gas at 1 Torr, and holds while adsorbed molecules mostly desorb again. None is given where they would mostly fill the site.", "rates": [{"celsius": 600, "log10_per_second": {"r²SCAN+rVV10": null, "rev-vdW-DF2": 4.4, "RPBE": 2.2}}]}, {"of": "From the path's start over the saddle. The molecule can desorb instead, so this doesn't rank gases by how readily they react.", "rates": [{"celsius": 25, "log10_per_second": {"r²SCAN+rVV10": 1.5, "rev-vdW-DF2": 1.7, "RPBE": 3.5}, "spread_in_decades": 0.2}, {"celsius": 250, "log10_per_second": {"r²SCAN+rVV10": 6.9, "rev-vdW-DF2": 7.0, "RPBE": 8.0}, "spread_in_decades": 0.1}, {"celsius": 600, "log10_per_second": {"r²SCAN+rVV10": 9.8, "rev-vdW-DF2": 9.8, "RPBE": 10.5}, "spread_in_decades": 0.0}]}, {"of": "Backwards from the path's end over the saddle.", "rates": [{"celsius": 25, "log10_per_second": {"r²SCAN+rVV10": -18.9, "rev-vdW-DF2": -16.7, "RPBE": -18.0}, "spread_in_decades": 2.2}, {"celsius": 250, "log10_per_second": {"r²SCAN+rVV10": -5.0, "rev-vdW-DF2": -3.7, "RPBE": -4.5}, "spread_in_decades": 1.3}, {"celsius": 600, "log10_per_second": {"r²SCAN+rVV10": 2.4, "rev-vdW-DF2": 3.2, "RPBE": 2.7}, "spread_in_decades": 0.8}]}]}, "notes": ["In rev-vdW-DF2 the atoms' moments differ much from r²SCAN+rVV10's in the surface before the step, the path's start, the saddle and the path's end.", "In RPBE the atoms' moments differ much from r²SCAN+rVV10's in the surface before the step, the path's start, the saddle and the path's end."], "states": {"about": "All of these are r²SCAN+rVV10's, unless a key names another method. An atom's number is its place in the cell, and a bonded neighbour is any atom within about 1.3 times the sum of the covalent radii, which at a saddle can be a mere contact. Energies count from the surface before the step, with any arriving gas far away. An imaginary wavenumber is from DFT's curvature along a direction that the optimiser's model gave, so its size is a lower limit. Stiff vibrations are the harmonic ones above 1300 cm⁻¹, of the atoms around the reacting bonds alone. Atoms' moments are Hirshfeld's. Where a molecule has no bound empty level, its LUMO is a state of its box. A d band's centre is taken from 10 eV below the Fermi level to 5 eV above. The dipole is the whole cell's, and is positive where its positive end is on top.", "in_order": [{"state": "the surface before the step", "is": "a minimum", "lengths_Å": {"Ta66–N81": 2.27}, "stiff_vibrations_per_cm": [3297], "bonded_neighbours_Å": {"Ta66": "N50 2.12, N82 2.22, N93 2.24, N81 2.27, N94 2.33", "N81": "H98 1.03, Ta65 2.21, Ta69 2.26, Ta66 2.27, Ta70 2.33"}, "bader_charges_e": {"Ta66": 1.71, "N81": -1.52}, "moments_muB": {"cell": -0.22, "Ta66": 0.07, "N81": 0.0}, "work_function_eV": 3.46, "d_band_centres_from_the_fermi_level_eV": {"Ta66": 0.07}, "cell's_moment_by_method_muB": {"r²SCAN+rVV10": 0.2, "rev-vdW-DF2": 0.0, "RPBE": 0.1}, "dipole_e_Å": 0.35}, {"state": "the arriving gas", "is": "a molecule of HF", "lengths_Å": {"F99–H100": 0.92}, "stiff_vibrations_per_cm": [4095], "bonded_neighbours_Å": {"F99": "H100 0.92", "H100": "F99 0.92"}, "bader_charges_e": {"F99": -0.72, "H100": 0.72}, "homo_lumo_gap_eV": {"r²SCAN+rVV10": 9.73}}, {"state": "the path's start", "is": "a minimum", "lengths_Å": {"N81–H100": 2.48, "F99–H100": 1.16, "Ta66–F99": 2.16, "Ta66–N81": 2.33}, "stiff_vibrations_per_cm": [1390, 3280], "bonded_neighbours_Å": {"Ta66": "F99 2.16, N50 2.23, N93 2.23, N82 2.26, N94 2.31, N81 2.33", "N81": "H98 1.03, Ta65 2.19, Ta69 2.20, Ta66 2.33, Ta70 2.33", "F99": "H100 1.16, Ta66 2.16", "H100": "F99 1.16, F97 1.16"}, "bader_charges_e": {"Ta66": 1.86, "N81": -1.5, "F99": -0.77, "H100": 0.72, "sum over the atoms from the gas": -0.04}, "moments_muB": {"cell": -0.72, "Ta66": -0.01, "N81": 0.0, "F99": 0.0, "H100": 0.0}, "work_function_eV": 3.45, "dipole_e_Å": 0.3, "other_bonds_since_the_reactants": "F97–H100 formed"}, {"state": "the saddle", "is": "a saddle", "energy_eV": -0.39, "lengths_Å": {"N81–H100": 1.95, "F99–H100": 0.96, "Ta66–F99": 2.29, "Ta66–N81": 3.0}, "angles_deg": {"F99–H100–N81": 136, "Ta66–N81–H100": 57}, "imaginary_wavenumber_per_cm": 440, "stiff_vibrations_per_cm": [3258, 3281], "bonded_neighbours_Å": {"Ta66": "N50 2.14, N93 2.21, N94 2.21, N82 2.22, F99 2.29", "N81": "H98 1.03, Ta69 2.11, Ta65 2.18, Ta70 2.44", "F99": "H100 0.96, Ta66 2.29", "H100": "F99 0.96"}, "bader_charges_e": {"Ta66": 1.71, "N81": -1.49, "F99": -0.77, "H100": 0.74, "sum over the atoms from the gas": -0.03}, "moments_muB": {"cell": -0.77, "Ta66": 0.01, "N81": 0.0, "F99": 0.0, "H100": 0.0}, "work_function_eV": 3.47, "dipole_e_Å": 0.29}, {"state": "the path's end", "is": "a minimum", "energy_eV": -2.38, "lengths_Å": {"N81–H100": 1.02, "F99–H100": 2.21, "Ta66–F99": 1.91, "Ta66–N81": 3.47}, "stiff_vibrations_per_cm": [1559, 3409, 3499], "bonded_neighbours_Å": {"Ta66": "F99 1.91, N94 2.18, N93 2.20, N50 2.26, N82 2.29", "N81": "H100 1.02, H98 1.02, Ta65 2.19, Ta69 2.20", "F99": "Ta66 1.91", "H100": "N81 1.02"}, "bader_charges_e": {"Ta66": 1.94, "N81": -1.35, "F99": -0.71, "H100": 0.44, "sum over the atoms from the gas": -0.27}, "moments_muB": {"cell": -1.05, "Ta66": 0.0, "N81": 0.0, "F99": 0.0, "H100": 0.0}, "work_function_eV": 3.6, "dipole_e_Å": 0.17, "other_bonds_since_the_reactants": "Ta70–N81 parted"}]}, "structures": {"about": "Positions in Å of the reacting groups and the atoms that hold them, with the vacuum along +z. The minima and saddles are r²SCAN+rVV10's. The slab is periodic in its plane, so two bonded atoms may be printed a cell apart.", "the path's start": "N50 4.79 7.82 8.12; Ta65 4.72 4.74 10.23; Ta66 4.73 7.64 10.34; Ta69 7.70 4.74 10.24; Ta70 7.67 7.64 10.34; N81 6.20 6.04 11.18; N82 6.20 9.36 10.30; N93 3.11 6.14 10.65; N94 3.12 9.30 10.31; F97 7.36 8.07 12.43; H98 6.20 6.03 12.21; F99 5.05 8.07 12.43; H100 6.20 8.13 12.51", "the saddle": "N50 4.81 7.78 8.04; Ta65 4.79 4.79 10.29; Ta66 4.56 7.81 10.16; Ta69 7.75 4.68 10.27; Ta70 7.68 7.58 10.45; N81 6.36 5.78 11.43; N82 6.18 9.33 10.35; N93 3.14 6.18 10.59; N94 3.01 9.38 10.40; F97 7.71 7.90 12.37; H98 6.54 5.56 12.42; F99 4.85 7.81 12.43; H100 5.68 7.33 12.40", "the path's end": "N50 4.79 7.78 8.10; Ta65 4.72 4.63 10.31; Ta66 4.56 7.75 10.35; Ta69 7.73 4.65 10.33; Ta70 7.84 7.75 10.35; N81 6.20 5.09 11.86; N82 6.20 9.35 10.35; N93 3.12 6.10 10.60; N94 3.07 9.34 10.32; F97 7.62 7.68 12.25; H98 6.21 4.35 12.56; F99 4.77 7.68 12.25; H100 6.19 5.98 12.34"}, "notes_on_the_results": {"doubts": ["One of the potential's lowest adsorbed complexes reacted as DFT relaxed it, by this step or another, so there may be a way with no barrier."]}, "run_times": ["search for the lowest product with the learned potential PET-MAD and D3(BJ) (98 atoms): 205 s on 16 vCPUs (Intel Xeon).", "r²SCAN+rVV10 relaxation, with the learned potential PET-MAD choosing the steps (96 atoms): 344 s on 16 vCPUs (AMD EPYC).", "r²SCAN+rVV10 single point, with a search for lower electronic states (96 atoms): 7,739 s on 16 vCPUs (AMD EPYC).", "r²SCAN+rVV10 relaxation of a molecule in the DFT code, with the learned potential PET-MAD choosing the steps (2 atoms): 11 s on 8 vCPUs (AMD EPYC).", "r²SCAN+rVV10 single point of a molecule in the DFT code, with a search for lower electronic states (2 atoms): 17 s on 8 vCPUs (AMD EPYC).", "r²SCAN+rVV10 relaxation, with the learned potential PET-MAD choosing the steps, 6 runs (98 to 100 atoms): 1,336 to 4,744 s each on 32 vCPUs (AMD EPYC).", "r²SCAN+rVV10 single point, with a search for lower electronic states, 9 runs (98 to 100 atoms): 2,051 to 3,789 s each on 32 vCPUs (AMD EPYC, AMD EPYC 9755, Intel Xeon 6975P-C).", "relaxations with the learned potential PET-MAD and D3(BJ) (98 atoms): 263 s on 8 vCPUs (AMD EPYC).", "search for the step's paths with the learned potential PET-MAD and D3(BJ) (100 atoms): 2,373 s on 16 vCPUs (AMD EPYC).", "starts for a second search with the learned potential PET-MAD and D3(BJ) (100 atoms): 283 s on 8 vCPUs (AMD EPYC).", "searches for saddles and their ends with a learned potential, and not DFT (100 atoms): 69 s on one shared H100.", "single points on a second search's paths with the learned potential PET-MAD and D3(BJ) (100 atoms): 129 s on 4 vCPUs (AMD EPYC).", "r²SCAN+rVV10 search for saddles and their ends in the DFT code, with the learned potential PET-MAD choosing the steps (100 atoms): 45,222 s on 32 vCPUs (Intel Xeon 6975P-C).", "rev-vdW-DF2 single point of a molecule in the DFT code, with a search for lower electronic states (2 atoms): 9 s on 8 vCPUs (AMD EPYC).", "RPBE single point of a molecule in the DFT code, with a search for lower electronic states (2 atoms): 6 s on 8 vCPUs (AMD EPYC).", "rev-vdW-DF2 single point, with a search for lower electronic states (98 atoms): 803 s on 32 vCPUs (AMD EPYC 9755).", "RPBE single point, with a search for lower electronic states (98 atoms): 1,444 s on 32 vCPUs (AMD EPYC 9755).", "rev-vdW-DF2 single points on 3 structures in the DFT code, with a search for lower electronic states (100 atoms): 1,970 s on 32 vCPUs (Intel Xeon 6975P-C).", "RPBE single points on 3 structures in the DFT code, with a search for lower electronic states (100 atoms): 5,820 s on 32 vCPUs (AMD EPYC 9755).", "r²SCAN+rVV10 force constants by finite differences in the DFT code, 4 runs (98 to 100 atoms): 9,526 to 16,914 s each on 32 vCPUs (Intel Xeon 6975P-C, Intel Xeon Platinum 8488C).", "r²SCAN+rVV10 force constants by finite differences in the DFT code (2 atoms): 25 s on 8 vCPUs (AMD EPYC)."]}